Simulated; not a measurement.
{"formula": "SrCaMg2F8", "space_group": "I-4", "property": "lattice thermal conductivity", "of": {"temperature_K": 300}, "method": {"name": "harmonic phonons by finite displacements in r²SCAN", "program": "Our DFT code for the forces and phonopy 4.13 for the interpolation, with our own scripts for the force constants and sums", "known_error": "In our tests of r²SCAN, 11 of 136 crystals with a measured structure had an imaginary mode, and in 7 crystals whose lowest mode was at 20i to 73i cm⁻¹, VASP's lay within 9 cm⁻¹ of it."}, "notes": ["Wavevectors q are in the reciprocal axes of the conventional cell.", "The remaining notes are on the crystal's structure and ground state.", "The gap of a halide in r²SCAN is typically 25 to 35% too narrow, by our tests."], "caution": "Some of these results are doubtful; see the notes after them.", "structure": {"cell": {"a": 5.33, "c": 11.206}, "sites": [["Sr", "2a", 0, 0, 0], ["Ca", "2c", 0, 0.5, 0.25], ["Mg", "2b", 0, 0, 0.5], ["Mg", "2d", 0, 0.5, 0.75], ["F", "8g", 0.165, 0.252, 0.4089], ["F", "8g", 0.1827, 0.749, 0.8346]], "relaxed_in": "r²SCAN", "starting_structure": "a calculated one from the Alexandria database"}, "values": {"conductivity_W_per_m_K": null}, "ground_state": {"method": "r²SCAN", "program": "our DFT code", "energy_above_hull_meV_per_atom": 67, "magnetic_order": "none"}, "notes_on_the_results": {"notes": ["No conductivity was calculated, since the Boltzmann equation needs every phonon to be real.", "There are imaginary modes at 1 of the 4 wavevectors that were calculated. The lowest calculated mode is 27i cm⁻¹ at q = (1/2, 0, 1/2). It has 63% of its kinetic energy on F, 18% on Mg and 11% on Sr. F moves furthest. So the crystal would distort at 0 K, unless zero-point motion prevents it. Heat can make such a structure stable, which harmonic phonons can't show."]}, "run_times": {"this_property": ["Our DFT code, r²SCAN single point, 85 runs: from 11 s (12 atoms, 72 k-points) to 35 s (24 atoms, 36 k-points) on 4 vCPUs (AMD EPYC), summing to 36 min.", "Our DFT code, r²SCAN DFPT permittivity and Born charges with their ground state (12 atoms, 75 k-points, further k-points of its own for the field's response): 10 s on 16 vCPUs (AMD EPYC).", "phonopy, phonon spectrum and thermal properties from given force constants (12 atoms): 5 s on 4 vCPUs (AMD EPYC).", "phonopy, phonon density of states from given force constants (12 atoms): 9 s on 4 vCPUs (Intel Xeon).", "Together these used 2.5 vCPU-hours."]}}